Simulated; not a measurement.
{"formula": "Mg2Au2SbAs", "space_group": "Pm", "property": "relaxed structure and formation energy", "method": {"name": "r²SCAN", "program": "our DFT code", "known_error": "On compounds other than oxides and halides in our tests, it missed measured formation enthalpies by 0.06 eV per atom and volumes by 1.6% on average. Its competing phases and elements may have used any of our builds. Put on one zero, their energies agreed within 0.13 meV per atom in nine of ten, but about one magnetic run in fifty ended in another state."}, "notes": ["A learned potential took the relaxation's first steps, and DFT finished it. No distortion of lower symmetry was looked for, except any that an order of spins or orbitals brings, so the crystal may be unstable against one.", "The values with spin–orbit coupling rest on a further run, with no atom moved. All the others leave it out. In our tests on six compounds, our DFT code and VASP differed by 0.01 eV per atom on average in the coupling's effect on the formation energy.", "The hull is built from a list of measured and predicted phases of these elements, in the same method. Most of those were relaxed by a learned potential and then loosely by DFT, which in a few left the potential's cell as it was.", "In our tests the cohesive energies of 22 transition metals missed by 0.4 eV per atom on average, and a compound carries its elements' errors in proportion.", "The states at the Fermi level are averaged over about 0.1 eV.", "A label such as Mg1 counts that element's sites, in the structure's order.", "Our list of phases has no other structure of this formula, so none was compared."], "structure": {"cell": {"a": 10.999, "b": 4.507, "c": 10.995, "beta": 109.72}, "sites": [["Mg", "1a", 0, 0, 0], ["Mg", "1a", 0.2407, 0, 0.752], ["Mg", "1a", 0.4919, 0, 0.506], ["Mg", "1a", 0.7526, 0, 0.2675], ["Mg", "1b", 0.1231, 0.5, 0.3878], ["Mg", "1b", 0.3777, 0.5, 0.1335], ["Mg", "1b", 0.6128, 0.5, 0.874], ["Mg", "1b", 0.8728, 0.5, 0.6309], ["Au", "1a", 0.2444, 0, 0.5083], ["Au", "1a", 0.505, 0, 0.2623], ["Au", "1a", 0.7455, 0, 0.0063], ["Au", "1a", 0.9962, 0, 0.7533], ["Au", "1b", 0.1241, 0.5, 0.1259], ["Au", "1b", 0.3629, 0.5, 0.8757], ["Au", "1b", 0.6145, 0.5, 0.6243], ["Au", "1b", 0.8758, 0.5, 0.3876], ["Sb", "1a", 0.2489, 0, 0.2562], ["Sb", "1a", 0.4933, 0, 0.0046], ["Sb", "1a", 0.743, 0, 0.7526], ["Sb", "1b", 0.8731, 0.5, 0.1325], ["As", "1a", 0.9978, 0, 0.5091], ["As", "1b", 0.1188, 0.5, 0.8763], ["As", "1b", 0.3668, 0.5, 0.6292], ["As", "1b", 0.6253, 0.5, 0.3834]], "relaxed_in": "r²SCAN", "before_relaxation": {"source": "a calculated one from the Open Quantum Materials Database", "space_group": "Pm", "cell": {"a": 11.087, "b": 4.527, "c": 11.088, "beta": 109.58}, "sites": [["Mg", "1a", 0, 0, 0], ["Mg", "1a", 0.2423, 0, 0.7529], ["Mg", "1a", 0.4922, 0, 0.5067], ["Mg", "1a", 0.7494, 0, 0.2673], ["Mg", "1b", 0.1212, 0.5, 0.3902], ["Mg", "1b", 0.3745, 0.5, 0.1321], ["Mg", "1b", 0.6135, 0.5, 0.8741], ["Mg", "1b", 0.8747, 0.5, 0.6316], ["Au", "1a", 0.2445, 0, 0.5094], ["Au", "1a", 0.5017, 0, 0.2618], ["Au", "1a", 0.7455, 0, 0.0067], ["Au", "1a", 0.9981, 0, 0.7539], ["Au", "1b", 0.1226, 0.5, 0.1274], ["Au", "1b", 0.3639, 0.5, 0.8761], ["Au", "1b", 0.6161, 0.5, 0.6247], ["Au", "1b", 0.8731, 0.5, 0.3874], ["Sb", "1a", 0.2474, 0, 0.2576], ["Sb", "1a", 0.4938, 0, 0.0059], ["Sb", "1a", 0.7448, 0, 0.7538], ["Sb", "1b", 0.8724, 0.5, 0.1335], ["As", "1a", 0.9973, 0, 0.5092], ["As", "1b", 0.1198, 0.5, 0.8781], ["As", "1b", 0.3683, 0.5, 0.6304], ["As", "1b", 0.6236, 0.5, 0.3833]]}}, "values": {"formation_energy_eV_per_atom": -0.454, "energy_above_hull_meV_per_atom": 30, "cohesive_energy_eV_per_atom": 3.07, "band_gap_eV": 0.0, "states_at_fermi_level_per_eV_per_atom": 0.12, "unenhanced_sommerfeld_coefficient_mJ_per_K2_per_mol_of_atoms": 0.29, "density_g_per_cm3": 8.27, "volume_Å3_per_atom": 21.38, "magnetic_order": "none", "formation_energy_with_spin_orbit_eV_per_atom": -0.473, "band_gap_with_spin_orbit_eV": 0.0, "states_at_fermi_level_with_spin_orbit_per_eV_per_atom": 0.11, "dimensions_of_bonding": 3, "is_polar": true, "nearest_neighbours_Å": {"Au–As": 2.69, "Mg–Au": 2.69, "Au–Sb": 2.77}, "neighbours": {"Mg1 and Mg6": "4 Au at 2.70 to 2.82 Å, 2 As at 3.14 to 3.27 Å and 4 Sb at 3.15 to 3.24 Å", "Mg2": "4 Au (2 at 2.69 and 2 at 2.74 Å), 5 As (1 at 3.07, 2 at 3.16 and 2 at 3.18 Å) and 1 Sb at 3.20 Å", "Mg3 and Mg8": "4 Au at 2.69 to 2.82 Å, 2 Sb at 3.12 to 3.19 Å and 4 As at 3.11 to 3.22 Å", "Mg4 and Mg5": "4 Au at 2.71 to 2.88 Å, 3 As at 3.07 to 3.16 Å and 3 Sb at 3.20 to 3.31 Å", "Mg7": "4 Au (2 at 2.75 and 2 at 2.81 Å), 1 As at 3.11 Å and 5 Sb (2 at 3.18, 2 at 3.19 and 1 at 3.28 Å)", "Au1, Au4 and Au8": "4 Mg at 2.69 to 2.74 Å, 3 As at 2.69 to 2.74 Å and 1 Sb at 2.78 to 2.80 Å", "Au2, Au6 and Au7": "4 Mg at 2.71 to 2.82 Å, 2 As at 2.69 to 2.74 Å and 2 Sb at 2.78 to 2.79 Å", "Au3": "4 Sb (3 at 2.77 and 1 at 2.78 Å) and 4 Mg (2 at 2.81, 1 at 2.82 and 1 at 2.85 Å)", "Au5": "1 As at 2.72 Å, 4 Mg (2 at 2.75, 1 at 2.76 and 1 at 2.88 Å) and 3 Sb (2 at 2.77 and 1 at 2.79 Å)", "Sb1, Sb2, Sb3 and Sb4": "4 Au at 2.77 to 2.80 Å and 6 Mg at 3.12 to 3.31 Å", "As1, As2, As3 and As4": "4 Au at 2.69 to 2.74 Å and 6 Mg at 3.07 to 3.27 Å"}, "lowest_mixture_of_other_formulas": [{"formula": "MgAuSb", "space_group": "F-43m", "share_of_atoms": 0.5, "formation_energy_eV_per_atom": -0.482, "structure_is_by_analogy": true}, {"formula": "MgAu3", "space_group": "Cmcm", "share_of_atoms": 0.222, "formation_energy_eV_per_atom": -0.408, "structure_is_from": "the Materials Project"}, {"formula": "Mg3As2", "space_group": "Ia-3", "share_of_atoms": 0.139, "formation_energy_eV_per_atom": -0.794, "structure_is_from": "the Materials Project"}, {"formula": "MgAs4", "space_group": "P4_12_12", "share_of_atoms": 0.139, "formation_energy_eV_per_atom": -0.305, "structure_is_from": "the Materials Project"}], "energy_above_that_mixture_meV_per_atom": 30}, "notes_on_the_results": {"notes": ["Through its 1 to 5 As, each Mg shares faces with 0 to 2 Au, edges with 0 to 8 Mg and 0 to 4 Au, and corners with 5 to 12 Mg (Mg–As–Mg 89 to 180°) and 4 to 10 Au. Through their 1 to 3 As, Au1, Au2 and Au4 to Au8 each share a face with 0 to 1 Mg, edges with 0 to 3 Mg, and corners with 6 to 9 Mg and 3 to 9 Au (Au–As–Au 108 to 112°). That count leaves out Sb.", "The formation energy is relative to hcp Mg, fcc Au, rhombohedral Sb and black As (not its usual form).", "No lower state came from starting with parallel spins."]}, "run_times": {"relaxation_and_ground_state": ["The learned potential PET-MAD, first guess at the structure, which DFT may not use (24 atoms): 20 s on 4 vCPUs (Intel Xeon).", "Our DFT code, r²SCAN single point (24 atoms, 16 k-points, spin-polarised): 97 s on 4 vCPUs (Intel Xeon).", "Our DFT code, r²SCAN single point, 4 runs (24 atoms): from 25 s (72 k-points, spin-polarised, light settings) to 85 s (180 k-points) on 16 vCPUs (Intel Xeon), summing to 2.9 min.", "Our DFT code, r²SCAN relaxation (24 atoms, 72 k-points, 4 steps): 23 s on 16 vCPUs (AMD EPYC).", "Our DFT code, r²SCAN single point with band energies (24 atoms, 100 k-points, bands at 161 k-points): 2.3 min on 16 vCPUs (Intel Xeon).", "Our DFT code, r²SCAN single point with density of states (24 atoms, 48 k-points, 384-point k-mesh for the density of states): 45 s on 16 vCPUs (AMD EPYC).", "Our DFT code, r²SCAN+SOC single point with density of states (24 atoms, 48 k-points, 384-point k-mesh for the density of states): 2.3 min on 16 vCPUs (AMD EPYC).", "Together these used 2.5 vCPU-hours."]}}